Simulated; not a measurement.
{"formula": "Fr3Lu(PO4)2", "space_group": "P-3m1", "property": "point defect", "of": {"defect": "interstitial Fr"}, "method": {"name": "r²SCAN supercell at one k-point, searched from several starting structures in PBEsol, corrected for its size, and set against HSE06's band edges", "program": "VASP 6.6.1, with our DFT code for the band edges and the permittivity, and pydefect 0.10.1 for the correction", "known_error": "This sort of defect wasn't checked systematically, but donors' levels deeper than 0.1 eV were 0.4 eV from measured ones on average, and anion vacancies' 0.6 eV; formation energies were 0.5 eV off for Schottky and Frenkel pairs, nearly all in halides, and a like calculation of neutral oxygen vacancies was 0.8 eV off."}, "notes": ["Charges from +1 to −1 were calculated, in a supercell of 56 atoms whose images lie 10.5 Å apart. There, at one mean-value k-point, away from Γ, VASP relaxed four defect structures with PBEsol, and then, with r²SCAN, the best at each charge that the defect held. A relaxation stops, often at its first step in the second functional, once it is predicted to gain under 4 meV more in the first or 8 meV in the second, and that gain is counted. One that runs out of steps may have up to 50 meV left. The size correction (after Kumagai and Oba) uses a static permittivity of 9.5 to 11.4 by axis.", "Only its likeliest places were calculated, so a lower one may have been missed.", "The remaining notes are on the crystal's structure and ground state.", "Nearly all the compounds of Fr from which the hull is built are copies of like elements' compounds, so a missing competing phase is likelier than usual.", "The gap in r²SCAN is typically 20 to 30% too narrow, by our tests."], "caution": "Some of these results are doubtful; see the notes after them.", "structure": {"cell": {"a": 5.768, "c": 8.76}, "sites": [["Fr", "1a", 0, 0, 0], ["Fr", "2d", "1/3", "2/3", 0.2264], ["Lu", "1b", 0, 0, 0.5], ["P", "2d", "1/3", "2/3", 0.6967], ["O", "2d", "1/3", "2/3", 0.8714], ["O", "6i", 0.1865, 0.8135, 0.6382]], "relaxed_in": "r²SCAN", "starting_structure": "a guess, made by putting other elements into a known structure and scaling its cell"}, "values": {"stable_charges": null, "transition_levels": null, "formation_energy_with_fermi_level_at_valence_band_top_eV": null, "formation_energy_with_fermi_level_in_mid_gap_eV": null}, "ground_state": {"method": "r²SCAN", "program": "our DFT code", "energy_above_hull_meV_per_atom": 0, "magnetic_order": "none"}, "notes_on_the_results": {"notes": ["The band edges are HSE06's, by our DFT code, 6.1 eV apart. Aligned by the mean electrostatic potential, HSE06's valence-band top lies 0.81 eV below r²SCAN's, and its conduction-band bottom 0.09 eV above r²SCAN's, whose gap is 5.17 eV with the supercell's settings. These values leave out spin–orbit coupling, which hardly changes the ground state's gap. Unless it is said below, a deep level stays put while those edges move, so its depth changes by that edge's shift.", "The defect's levels aren't settled, since at a charge of +1 and −1 the whole cell rearranged. Started from the same rearrangement, the perfect supercell gains nothing that matters in PBEsol, so the rearrangement is the defect's own, and reaches too far for this cell.", "These further numbers aren't settled. States at a charge of +1 and −1 aren't counted, since the whole cell rearranged. If they are counted, then by r²SCAN's own states, at +1 and −1, (+1/−1) lies 0.76 eV below the conduction-band bottom. The formation energy in mid-gap is then 2.85 eV, under the conditions of growth that favour the defect most."]}, "run_times": {"this_property": ["Our DFT code, r²SCAN single point (14 atoms, 48 k-points): 12 s on 4 vCPUs (Intel Xeon).", "Our DFT code, HSE06 single point with band energies (14 atoms, 36 k-points, bands at 2 k-points): 2.6 min on 16 vCPUs (Intel Xeon).", "Our DFT code, r²SCAN single point with band energies (14 atoms, 100 k-points, bands at 4 k-points): 16 s on 4 vCPUs (Intel Xeon).", "Our DFT code, r²SCAN DFPT Γ-point phonons, permittivity and Born charges with their ground state (14 atoms, 48 k-points, 4×4×4 k-mesh for the field's response in a reduced basis): 3.2 min on 16 vCPUs (AMD EPYC).", "pydefect, finite-size charge corrections, 7 runs: 2 to 4 s each on 4 vCPUs (Intel Xeon), summing to 16 s.", "Its runs, timed or not, include those on the perfect crystal, and any on an element, but not those behind its hull of competing phases."]}}